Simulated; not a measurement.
{"formula": "C28H20Br2HgN8O2", "space_group": "P-1", "property": "electric field gradients and quadrupole couplings", "method": {"name": "r²SCAN+rVV10", "program": "dft", "known_error": "These runs use's own PAW data, which differ from the ground state's."}, "notes": ["The gradients are for atoms at rest. Vzz is the tensor's principal value of largest size. A coupling is the size of eQVzz/h, for the isotope's tabulated quadrupole moment Q (Stone, IAEA, INDC(NDS)-0833, 2021). A site's number counts its element's sites in the structure's order.", "Spin–orbit coupling is left out, which can move the gradients at and beside Hg. In our tests it moved some heavy elements' by next to nothing, and Bi's in Bi₂Se₃ by over half.", "We haven't compared a gradient at Hg with measurement, so the known error doesn't cover it.", "Our tests had no ²H, and no ¹⁴N in a molecule. Where water or a CH₃, NH₃ or NH₄ group turns, a measured coupling is an average, and can be far smaller.", "The remaining notes are on the crystal's structure and ground state.", "The gap in r²SCAN+rVV10 is typically 20 to 30% too narrow, by our tests."], "caution": "Some of these results are doubtful; see the notes after them.", "structure": {"cell": {"a": 3.8, "b": 12.009, "c": 14.173, "alpha": 99.27, "beta": 90.89, "gamma": 90.61}, "sites": [["Hg", "1a", 0, 0, 0], ["C", "2i", -0.0024, 0.8959, 0.6616], ["C", "2i", 0.0158, 0.5637, 0.8015], ["C", "2i", 0.0369, 0.4776, 0.7216], ["C", "2i", 0.0421, 0.3037, 0.5709], ["C", "2i", 0.0741, 0.0953, 0.2415], ["C", "2i", 0.1016, 0.6321, 0.2733], ["C", "2i", 0.1281, 0.2075, 0.4042], ["C", "2i", 0.1332, 0.458, 0.1156], ["C", "2i", 0.1922, 0.4943, 0.6354], ["C", "2i", 0.1998, 0.4078, 0.5597], ["C", "2i", 0.1856, 0.0793, 0.7841], ["C", "2i", 0.2459, 0.6524, 0.1865], ["C", "2i", 0.2612, 0.5671, 0.1095], ["C", "2i", 0.2711, 0.0676, 0.6877], ["O", "2i", 0.3143, 0.2773, 0.3738], ["N", "2i", 0.0174, 0.2131, 0.4955], ["N", "2i", 0.0203, 0.9971, 0.8191], ["N", "2i", 0.1011, 0.717, 0.3494], ["N", "2i", 0.177, 0.9758, 0.6264], ["H", "2i", 0.1246, 0.8547, 0.4912], ["H", "2i", 0.1226, 0.6467, 0.7965], ["H", "2i", 0.1495, 0.3911, 0.0546], ["H", "2i", 0.2079, 0.1627, 0.2131], ["H", "2i", 0.2536, 0.1546, 0.8344], ["H", "2i", 0.3055, 0.5762, 0.63], ["H", "2i", 0.3144, 0.4175, 0.4924], ["H", "2i", 0.3432, 0.7363, 0.1818], ["H", "2i", 0.3736, 0.5843, 0.0435], ["H", "2i", 0.4214, 0.1331, 0.661], ["Br", "2i", 0.5657, 0.1709, 0.0259]], "relaxed_in": "r²SCAN+rVV10", "starting_structure": "a measured one from the Crystallography Open Database"}, "values": {"sites": {"Hg": {"Vzz_1e21_V_per_m2": -22.5, "asymmetry": 0.49, "Vzz_axis": "towards a neighbouring Br", "isotope": "201Hg", "quadrupole_coupling_size_MHz": 210, "highest_NQR_line_MHz": 109}, "C1": {"Vzz_1e21_V_per_m2": 2.75, "asymmetry": 0.45}, "C2": {"Vzz_1e21_V_per_m2": 3.22, "asymmetry": 0.28}, "C3": {"Vzz_1e21_V_per_m2": 2.91, "asymmetry": 0.12}, "C4": {"Vzz_1e21_V_per_m2": -2.74, "asymmetry": 0.47}, "C5": {"Vzz_1e21_V_per_m2": 3.54, "asymmetry": 0.64}, "C6": {"Vzz_1e21_V_per_m2": 2.75, "asymmetry": 0.84}, "C7": {"Vzz_1e21_V_per_m2": 3.35, "asymmetry": 0.55}, "C8": {"Vzz_1e21_V_per_m2": 3.15, "asymmetry": 0.17}, "C9": {"Vzz_1e21_V_per_m2": 4.18, "asymmetry": 0.12}, "C10": {"Vzz_1e21_V_per_m2": 2.6, "asymmetry": 0.59}, "C11": {"Vzz_1e21_V_per_m2": 3.55, "asymmetry": 0.6}, "C12": {"Vzz_1e21_V_per_m2": 2.71, "asymmetry": 0.4}, "C13": {"Vzz_1e21_V_per_m2": 3.48, "asymmetry": 0.12}, "C14": {"Vzz_1e21_V_per_m2": 3.63, "asymmetry": 0.58}, "O": {"Vzz_1e21_V_per_m2": -15.6, "asymmetry": 0.1, "isotope": "17O", "quadrupole_coupling_size_MHz": 9.63, "highest_NQR_line_MHz": 2.88}, "N1": {"Vzz_1e21_V_per_m2": -6.2, "asymmetry": 0.3, "isotope": "14N", "quadrupole_coupling_size_MHz": 3.06, "highest_NQR_line_MHz": 2.53}, "N2": {"Vzz_1e21_V_per_m2": -8.71, "asymmetry": 0.53, "isotope": "14N", "quadrupole_coupling_size_MHz": 4.3, "highest_NQR_line_MHz": 3.79}, "N3": {"Vzz_1e21_V_per_m2": -8.08, "asymmetry": 0.01, "isotope": "14N", "quadrupole_coupling_size_MHz": 3.99, "highest_NQR_line_MHz": 3.0}, "N4": {"Vzz_1e21_V_per_m2": -10.2, "asymmetry": 0.48, "isotope": "14N", "quadrupole_coupling_size_MHz": 5.07, "highest_NQR_line_MHz": 4.41}, "H1": {"Vzz_1e21_V_per_m2": 3.27, "asymmetry": 0.17, "isotope": "2H", "quadrupole_coupling_size_MHz": 0.226, "highest_NQR_line_MHz": 0.179}, "H2": {"Vzz_1e21_V_per_m2": 2.75, "asymmetry": 0.07, "isotope": "2H", "quadrupole_coupling_size_MHz": 0.19, "highest_NQR_line_MHz": 0.146}, "H3": {"Vzz_1e21_V_per_m2": 2.76, "asymmetry": 0.06, "isotope": "2H", "quadrupole_coupling_size_MHz": 0.191, "highest_NQR_line_MHz": 0.146}, "H4": {"Vzz_1e21_V_per_m2": 2.62, "asymmetry": 0.05, "isotope": "2H", "quadrupole_coupling_size_MHz": 0.181, "highest_NQR_line_MHz": 0.138}, "H5": {"Vzz_1e21_V_per_m2": 2.64, "asymmetry": 0.08, "isotope": "2H", "quadrupole_coupling_size_MHz": 0.183, "highest_NQR_line_MHz": 0.141}, "H6": {"Vzz_1e21_V_per_m2": 2.63, "asymmetry": 0.06, "isotope": "2H", "quadrupole_coupling_size_MHz": 0.182, "highest_NQR_line_MHz": 0.139}, "H7": {"Vzz_1e21_V_per_m2": 2.79, "asymmetry": 0.06, "isotope": "2H", "quadrupole_coupling_size_MHz": 0.193, "highest_NQR_line_MHz": 0.148}, "H8": {"Vzz_1e21_V_per_m2": 2.87, "asymmetry": 0.06, "isotope": "2H", "quadrupole_coupling_size_MHz": 0.198, "highest_NQR_line_MHz": 0.151}, "H9": {"Vzz_1e21_V_per_m2": 2.77, "asymmetry": 0.06, "isotope": "2H", "quadrupole_coupling_size_MHz": 0.191, "highest_NQR_line_MHz": 0.146}, "H10": {"Vzz_1e21_V_per_m2": 2.54, "asymmetry": 0.08, "isotope": "2H", "quadrupole_coupling_size_MHz": 0.175, "highest_NQR_line_MHz": 0.135}, "Br": {"Vzz_1e21_V_per_m2": 24.1, "asymmetry": 0.69, "isotope": "79Br", "quadrupole_coupling_size_MHz": 180, "highest_NQR_line_MHz": 97.1}}}, "ground_state": {"method": "r²SCAN+rVV10", "program": "dft", "energy_above_hull_meV_per_atom": 231, "magnetic_order": "none"}, "notes_on_the_results": {"notes": ["Where the asymmetry is near 1, Vzz's sign and axis say little.", "The remaining notes are on the crystal's structure and ground state.", "The crystal's relaxation moved far from the starting structure.", "Its volume ends 7% smaller than in the measured structure from which it began. The calculation leaves out thermal and zero-point expansion."]}, "run_times": {"this_property": ["r²SCAN+rVV10 single point with electric field gradients (61 atoms, 72 k-points): 2.3 min on 4 vCPUs (Intel Xeon)."]}}